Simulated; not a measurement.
{"formula": "ScAuGe", "space_group": "F-43m", "property": "infrared spectrum", "method": {"name": "r²SCAN, from the harmonic vibrations at Γ and the Born charges", "program": "dft", "known_error": "In our tests of r²SCAN on 200 measured infrared and Raman lines of 41 crystals, half of the frequencies were within 1.6% and nine in ten within 7%, soft ones worst, but no intensity was compared with a measurement."}, "notes": ["By symmetry, the optical modes are 2T2, seen in both Raman and infrared spectra.", "Only a few kinds of bond are examined in naming a mode's motion, so it may also stretch others.", "The lines are at their harmonic, transverse frequencies. Stability away from Γ wasn't calculated. Intensities are areas, averaged over directions and for a mole of the formula as it's written. A relative one has the largest as 100. Only the main shares of the kinetic energy are given.", "The values leave out spin–orbit coupling.", "The remaining notes are on the crystal's structure and ground state.", "In an intermetallic compound, boride, carbide or silicide of a transition metal, the gap in r²SCAN can be too wide as well as too narrow.", "With spin–orbit coupling a gap in r²SCAN is usually too narrow, so it needn't be nearer the real one than the gap without."], "caution": "The crystal's structure or ground state is in some doubt; see the notes after the results.", "values": {"infrared_active_lines": 2, "strongest_line_cm-1": 228, "its_intensity_km_per_mol": 180, "total_intensity_km_per_mol": 204, "highest_polar_longitudinal_frequency_cm-1": 234, "lines": [{"frequency_cm-1": 164, "symmetry": "T2", "relative_intensity": 13, "raman_active": true, "kinetic_energy": "Ge 72%, Au 28%", "motion": "stretches Au–Ge"}, {"frequency_cm-1": 228, "symmetry": "T2", "relative_intensity": 100, "raman_active": true, "kinetic_energy": "Sc 86%"}]}, "structure": {"cell": {"a": 6.234}, "sites": [["Sc", "4a", 0, 0, 0], ["Au", "4c", 0.25, 0.25, 0.25], ["Ge", "4b", 0.5, 0.5, 0.5]], "relaxed_in": "r²SCAN", "starting_structure": "a calculated one from the Materials Project"}, "ground_state": {"method": "r²SCAN", "program": "dft", "energy_above_hull_meV_per_atom": 11, "magnetic_order": "none"}, "notes_on_the_results": {"notes": ["The Born charges, as means over directions and each element's atoms, are 1.56 for Sc, −1.73 for Au and 0.18 for Ge. A flat surface's strongest phonon polariton, at which the permittivity is −1, lies at 233 cm⁻¹.", "The remaining notes are on the crystal's structure and ground state.", "The crystal lies 11 meV per atom above another structure of this formula, a measured one (COD 1510169) in space group P6_3mc."]}, "run_times": {"this_property": ["r²SCAN DFPT Γ-point phonons, permittivity and Born charges with their ground state (3 atoms, 7×7×7 k-mesh, further k-points of its own for the field's response): 36 s on 4 vCPUs (Intel Xeon)."]}}